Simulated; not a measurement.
{"formula": "Sc3IrPd2Al3", "space_group": "P-62m", "property": "optical response and colour of a metal", "method": {"name": "r²SCAN", "program": "dft", "known_error": "In our tests on 21 metals, its reflectance near 633 nm missed the measured one by 4 percentage points in the median, but by 19 to 28 in copper, TiN and AuAl₂, and in an earlier test by 38 in VN."}, "notes": ["The spectrum is that of independent particles, without local fields or spin–orbit coupling. The free electrons' damping isn't calculated, but taken as 0.1 eV. The transitions between bands are smeared by 0.1 eV, and their lifetimes, which would smooth peaks and dips, are left out.", "A reflectance is a flat surface's at normal incidence, and the colour is that of its mirror reflection in daylight. They and ε are means over polarisations. The film is free-standing and has that mean ε, and the sunlight is AM1.5G. The sphere is far smaller than the wavelength, and a value for a range is a mean over photon energy. The dip is the lowest clear local minimum from 390 to 750 nm, and its place is only rough.", "The lowest plasmon is taken as the first energy at which ε₁ rises through zero with an ε₂ under 2, or under 5 if that zero is sharp. The strongest peak of energy loss can lie far higher. Over 8 eV ε₁ often grazes zero, so the plasmon can be many eV wide, and another zero could have counted. Its energy hasn't been tested against measurement."], "structure": {"cell": {"a": 6.671, "c": 4.098}, "sites": [["Sc", "3f", 0.4071, 0, 0], ["Ir", "1a", 0, 0, 0], ["Pd", "2d", "1/3", "2/3", 0.5], ["Al", "3g", 0.7607, 0, 0.5]], "relaxed_in": "r²SCAN", "starting_structure": "a calculated one from the Open Quantum Materials Database"}, "values": {"unscreened_plasma_energy_of_free_electrons_eV": 3.3, "least_unscreened_plasma_energy_over_polarisations_eV": 2.66, "polarisation_of_plasmon_and_onset": "along c", "lowest_plasmon_eV": 14.02, "interband_onset_eV": null, "reflectance_percent": {"450 nm": 41, "550 nm": 53, "633 nm": 56, "650 nm": 54}, "permittivity_at_633_nm": {"ε1": -2.4, "ε2": 19}, "dip_in_reflectance": {"wavelength_nm": 720, "reflectance_percent": 51}, "interband_ε2": {"0.5 eV": 107, "0.75 eV": 59, "1 eV": 37, "1.25 eV": 21, "1.5 eV": 15, "2 eV": 18, "3 eV": 12, "5 eV": 8.1}, "plasmonic_quality_−ε1/ε2_at_633_nm": 0.13, "colour_CIELAB": {"L*": 77, "a*": 2, "b*": 11, "C*": 11}, "sunlight_absorbed_by_an_opaque_piece_percent": 42, "daylight_through_a_10_nm_film_percent": 33, "width_of_hyperbolic_range_eV": 0.0, "absorption_of_a_small_sphere_in_water_um2_per_um3": {"400 to 700 nm": 19, "700 to 1350 nm": 6.8}, "mean_interband_ε2_from_800_to_2500_nm": 42}, "ground_state": {"method": "r²SCAN", "program": "dft", "energy_above_hull_meV_per_atom": 34, "magnetic_order": "none"}, "notes_on_the_results": {"notes": ["The free electrons' plasma energy is 3.30 eV (2.7 across c and 4.3 along c). The plasmon is given for light polarised along c, where the crystal conducts best. That polarisation's ε₁ first rises through zero at 1.42 eV, but with an ε₂ of 13 that is too damped to count as a plasmon. The lowest zero that is sharp, or has little loss, is the plasmon at 14.02 eV.", "For light polarised along c, the ε₂ of the transitions between bands is already over 1 at 0.3 eV, the lowest energy that is looked at, so no onset is given. A clear window, in which it stays under 1 just above the plasmon, is looked for only where the plasmon lies under 5 eV.", "At 633 nm, depending on the polarisation, it reflects 57% across c and 53% along c, a contrast of 3 points by the unrounded values.", "The absorption of a small sphere of it in water has no strong, clear peak between 0.5 and 5 eV, but rises to 59 μm² per μm³ by 5 eV. The sphere's plasmon needs ε₁ near −3.5 and a small ε₂.", "From 1.42 eV to 1.93 eV, ε₁ is negative for one polarisation and positive for another, and that is the widest of several such stretches. But to count as hyperbolic it has to be larger in size than ε₂ in both, and no such range is 0.05 eV wide. Within that stretch it comes nearest at 1.69 eV, where ε is −2.3 + 16i across c and 2.4 + 17i along c."]}, "run_times": {"this_property": ["r²SCAN single point with independent-particle optics (9 atoms, 539 k-points, 127 bands, k·p interpolation between the k-points): 88 s on 4 vCPUs (AMD EPYC)."]}}